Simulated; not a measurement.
{"property": "hyperfine couplings of a paramagnetic defect, as ESR and ENDOR would see them", "host": "4H-SiC", "formula": "SiC", "defect": "Sc on a site of Si next to an interstitial F", "symbol": "Sc_Si–F_i", "charge": -1, "spin_S": "1/2", "lies_on": "the quasi-cubic site of Si", "method": "Every coupling is calculated by DFT, and not measured, in the plane-wave PAW program VASP 6.6.1 (a patched build), with the tensors as in Szász, Hornos, Marsman and Gali (Phys. Rev. B 88, 075202). Each is under its method's name: the screened hybrid HSE06; DD-PBE0, an unscreened hybrid with a share of 1/ε∞ = 0.151 of exact exchange (with ε∞ from r²SCAN in our DFT code); the meta-GGA r²SCAN; or the GGA PBEsol. With less exact exchange a trapped carrier tends to spread further. The cell has 160 sites, on r²SCAN's lattice from our DFT code, with the Γ point alone, a cutoff of 400 eV and the PAW files C, F, Sc_sv and Si_GW. The starting structure and the spin came from an earlier search over sites, shapes and spins, in r²SCAN and HSE06 in our DFT code. HSE06 relaxed it at that spin, aiming at forces under 0.05 eV/Å. Each method was then made self-consistent at that one structure and spin, from HSE06's orbitals. To show the one k-point's error, which is probably smaller in the hybrids, PBEsol was also run on a 2×2×2 Monkhorst–Pack mesh. The contact term includes VASP's perturbative term for the core's polarisation at C, F and Sc, which VASP finds with a GGA's potential in every method. It leaves out the frozen core's polarisation at Si. The calculation is scalar-relativistic, with no spin–orbit coupling, and so has no g shift and no orbital term. It has no vibrations either. Nuclear spins, moments and abundances are from EasySpin's table, after Stone (IAEA INDC(NDS)-0658 and 0650).", "lab_check": "For nuclei other than transition-metal guests' own, the method passed its check against 73 measured couplings of 45 centres: HSE06's median error in a coupling's size was 7%, with 65 within 30%. DD-PBE0's was 7%, r²SCAN's 10% and PBEsol's 19%. HSE06's median error in 16 measured quadrupole couplings' sizes was 8%, and 58 of 71 centres had the point group of their source's model. Signs weren't checked, and many of the measured values were read from abstracts or from others' tables. Another 8 measured centres have no finished calculation.", "known_error": "In tests in HSE06 on a few centres, the largest coupling of the atom with the most spin changed by up to 7% in a cell twice as large (5 centres, in SiC, AlN, Si₃N₄ and HfO₂), by up to 3% with a higher cutoff and finer grids (9 centres), and by under 1% when relaxed further (10). In the first two of those tests, weaker couplings changed by up to 11% and 6%. All of those were at the Γ point. For five more centres in smaller cells of InGaZnO₄, In₂O₃ and ZnO, three of them at a mean-value point, the higher cutoff and finer grids changed none by over 4%. In narrower gaps the spin reaches further, and the errors are larger: for Se⁺ in Si, in PBEsol, 512 sites on a mesh changed the nearest Si's coupling by about 20%, and a weaker one by over a factor of two. Each PAW file was tested on a few small radicals or free ions, against all-electron X2C in PySCF in the same functional, with the coupling's operator by our own code. Each isotope below has VASP's error in a for the worst test with s-like spin, and for the worst with pure p or d spin, whose a comes from polarisation alone, where there was such a test. Those errors are percentages of the all-electron HSE06 value, and a positive one lies on the side away from zero. With p or d spin, much of r²SCAN's and PBEsol's difference from HSE06 in a is this error in the core's treatment, so b and the atoms' spins compare the functionals more fairly. The field gradients weren't tested in that way. Quadrupole couplings of B, Zn, Ga, Ge and In may be somewhat off. Searching 61 defects again, with three times the random moves, found a lower state at 7 of their 183 stable charges (4%).", "definitions": "Couplings are for H = S·A·I, with the state's whole spin S, and include the sign of the isotope's magnetic moment. The isotropic part a is the contact term. The axial part b is half of the dipolar principal value of largest size, so an axial tensor has a + 2b along its axis and a − b across it. At g = 2, 28.0 MHz splits a line by 1 mT. Vzz is the electric field gradient's principal value of largest size, and η is |Vxx − Vyy|/|Vzz|. In the methods other than HSE06, b and Vzz are from the principal values whose axes lie nearest to HSE06's. An atom's spin is the net spin, in electrons, of all the space that is nearer to it than to any other atom, so a vacancy's is shared among its neighbours. The parts by angular momentum are those within its PAW sphere, which misses much of a diffuse orbital and can take in some of a neighbour's. Places are in Å from the defect's middle. They and the axes are in the Cartesian frame of the primitive cell below. A small v is a vacancy.", "notes": ["In the search this charge was never the lowest, at any Fermi level in the gap, so it would be seen only out of equilibrium, as after light or irradiation."], "structure_in_HSE06": {"in_words": "One Sc lies on a 4-fold site of Si, with 1 F at 2.11 Å and 4 C at 2.11 to 2.26 Å. One F lies between the sites, with 3 Si at 1.88 to 2.14 Å, 1 Sc at 2.11 Å and 5 C at 2.21 to 2.44 Å. Those two atoms are 2.11 Å apart.", "atoms_as_element_x_y_z_spin": ["Sc 0.66 -0.35 0.75 0.10", "F -0.66 0.35 -0.75 0.02", "Si -0.83 -1.28 -1.67 0.00", "Si 0.77 1.44 -1.61 0.00", "C 2.45 -1.34 0.20 0.00", "C 0.85 1.70 0.25 0.03", "Si -2.32 1.40 -1.61 0.00", "C 0.75 -0.37 2.91 0.00", "C -1.15 -1.58 0.20 0.61", "C 0.83 -0.42 -2.28 0.02", "C -2.37 1.43 0.32 0.00", "C -2.38 -0.39 -2.30 0.01", "C -0.79 2.32 -2.28 0.01", "Si -2.42 -0.38 0.92 0.00", "Si -0.76 2.34 0.91 0.00"]}, "spin_on_all_atoms_by_element": {"HSE06": {"C": 0.84, "F": 0.02, "Sc": 0.1, "Si": 0.04}, "DD-PBE0": {"C": 0.84, "F": 0.02, "Sc": 0.1, "Si": 0.05}, "r²SCAN": {"C": 0.85, "F": 0.02, "Sc": 0.1, "Si": 0.03}, "PBEsol": {"C": 0.81, "F": 0.02, "Sc": 0.1, "Si": 0.07}, "PBEsol on the mesh": {"C": 0.82, "F": 0.02, "Sc": 0.1, "Si": 0.07}}, "isotopes": {"¹⁹F": {"I": "1/2", "γ/2π_MHz/T": 40.078, "natural_abundance_percent": 100.0, "tests_on_radicals": {"with s-like spin": {"all_electron_a_in_HSE06_MHz": 999, "VASP's_error_percent": {"HSE06": -1, "r²SCAN": 7, "PBEsol": 0}}, "with pure p spin": {"all_electron_a_in_HSE06_MHz": 153, "VASP's_error_percent": {"HSE06": 32, "r²SCAN": 205, "PBEsol": 59}}, "VASP's_error_in_b_in_HSE06_percent": 1}}, "⁴⁵Sc": {"I": "7/2", "γ/2π_MHz/T": 10.359, "Q_barn": -0.22, "natural_abundance_percent": 100.0, "tests_on_radicals": {"with pure d spin": {"all_electron_a_in_HSE06_MHz": -230, "VASP's_error_percent": {"HSE06": 3, "r²SCAN": -24, "PBEsol": 4}}, "with s-like spin": {"all_electron_a_in_HSE06_MHz": 1569, "VASP's_error_percent": {"HSE06": -4, "r²SCAN": 1, "PBEsol": -4}}, "VASP's_error_in_b_in_HSE06_percent": 13}}, "¹³C": {"I": "1/2", "γ/2π_MHz/T": 10.708, "natural_abundance_percent": 1.07, "tests_on_radicals": {"with s-like spin": {"all_electron_a_in_HSE06_MHz": 288, "VASP's_error_percent": {"HSE06": 1, "r²SCAN": 9, "PBEsol": 5}}, "with pure p spin": {"all_electron_a_in_HSE06_MHz": 83.2, "VASP's_error_percent": {"HSE06": 5, "r²SCAN": 40, "PBEsol": 19}}, "VASP's_error_in_b_in_HSE06_percent": 3}}, "²⁹Si": {"I": "1/2", "γ/2π_MHz/T": -8.465, "natural_abundance_percent": 4.6832, "tests_on_radicals": {"with s-like spin": {"all_electron_a_in_HSE06_MHz": -416, "VASP's_error_percent": {"HSE06": 1, "r²SCAN": -5, "PBEsol": 2}}, "with pure p spin": {"all_electron_a_in_HSE06_MHz": -145, "VASP's_error_percent": {"HSE06": 3, "r²SCAN": -15, "PBEsol": 8}}, "VASP's_error_in_b_in_HSE06_percent": -1}}}, "about_the_shells": "No symmetry was imposed on the runs. The approximate point group has those of the crystal's operations that keep the nearby atoms within 0.07 Å (0.2 Å in a flexible network, if its bonds match), and the main spins and their couplings within 15%, in HSE06 or on a mesh if one was run. Spins and tensors are averaged over it, since the supercell and its k-point often have less symmetry than the defect. Where they split like nuclei by more than that, the group found is too low. A shell is the nuclei of one element that lie about as far from the defect's middle and whose principal values match within about 5% of the largest, by symmetry or by chance. Its values are their mean, and its place, neighbours and axis are those of one of them. Only the defect's own atoms, those with the most spin and the most strongly coupled are given, and none that lies nearly as close to the defect's image in the next cell. The values are for one frozen structure, whose spin can be gathered on fewer atoms than ESR finds. A real centre that hops or tunnels between like distortions shows their average, and one on another of the host's sites may differ.", "approximate_point_group": "C1", "shells": [{"nucleus": "¹⁹F", "count": 1, "role": "the defect's own", "place_Å": "-0.66 0.35 -0.75", "from_the_nearest_atom_with_the_most_spin_Å": 2.21, "neighbours": "3 Si at 1.88 to 2.14 Å and 1 Sc at 2.11 Å", "spin_on_each_atom": {"HSE06": 0.022, "DD-PBE0": 0.022, "r²SCAN": 0.022, "PBEsol": 0.022, "PBEsol on the mesh": 0.021}, "spin_in_its_sphere_in_HSE06": {"p": 0.015}, "isotropic_a_MHz": {"HSE06": 45.0, "DD-PBE0": 35.6, "r²SCAN": 48.2, "PBEsol": 16.2, "PBEsol on the mesh": 11.3}, "core's_part_of_a_in_HSE06_MHz": -23.8, "axial_b_MHz": {"HSE06": 39.1, "DD-PBE0": 39.5, "r²SCAN": 39.6, "PBEsol": 37.8, "PBEsol on the mesh": 35.1}, "principal_values_in_HSE06_MHz": [123, 7.31, 4.55], "axis_of_b_in_HSE06": "0.23 0.84 -0.49"}, {"nucleus": "⁴⁵Sc", "count": 1, "role": "the defect's own", "place_Å": "0.66 -0.35 0.75", "from_the_nearest_atom_with_the_most_spin_Å": 2.26, "neighbours": "1 F at 2.11 Å and 4 C at 2.11 to 2.26 Å", "spin_on_each_atom": {"HSE06": 0.095, "DD-PBE0": 0.095, "r²SCAN": 0.097, "PBEsol": 0.097, "PBEsol on the mesh": 0.095}, "spin_in_its_sphere_in_HSE06": {"s": 0.005, "p": 0.027, "d": 0.083}, "isotropic_a_MHz": {"HSE06": 51.9, "DD-PBE0": 33.4, "r²SCAN": 58.1, "PBEsol": 2.36, "PBEsol on the mesh": -1.79}, "core's_part_of_a_in_HSE06_MHz": -12.9, "axial_b_MHz": {"HSE06": 27.9, "DD-PBE0": 27.8, "r²SCAN": 28.1, "PBEsol": 26.1, "PBEsol on the mesh": 27.6}, "principal_values_in_HSE06_MHz": [108, 26.5, 21.6], "axis_of_b_in_HSE06": "0.74 0.66 0.13", "quadrupole_coupling_eQVzz/h_MHz": {"HSE06": 17.5, "DD-PBE0": 17.3, "r²SCAN": 17.5, "PBEsol": 15.7, "PBEsol on the mesh": 16.1}, "η_in_HSE06": 0.75}, {"nucleus": "¹³C", "count": 1, "role": "the one with the most spin in HSE06", "place_Å": "-1.15 -1.58 0.20", "neighbours": "3 Si at 1.81 to 1.92 Å and 1 Sc at 2.26 Å", "spin_on_each_atom": {"HSE06": 0.605, "DD-PBE0": 0.564, "r²SCAN": 0.578, "PBEsol": 0.437, "PBEsol on the mesh": 0.443}, "spin_in_its_sphere_in_HSE06": {"s": 0.019, "p": 0.32}, "isotropic_a_MHz": {"HSE06": 60.5, "DD-PBE0": 52.3, "r²SCAN": 101, "PBEsol": 39.4, "PBEsol on the mesh": 39.0}, "core's_part_of_a_in_HSE06_MHz": -65.2, "axial_b_MHz": {"HSE06": 56.8, "DD-PBE0": 53.4, "r²SCAN": 56.3, "PBEsol": 40.9, "PBEsol on the mesh": 41.4}, "principal_values_in_HSE06_MHz": [174, 3.83, 3.59], "axis_of_b_in_HSE06": "0.79 0.58 0.21"}, {"nucleus": "¹³C", "count": 1, "place_Å": "-2.35 -3.98 0.28", "from_the_nearest_atom_with_the_most_spin_Å": 2.69, "neighbours": "4 Si at 1.87 to 1.90 Å", "spin_on_each_atom": {"HSE06": 0.086, "DD-PBE0": 0.086, "r²SCAN": 0.085, "PBEsol": 0.081, "PBEsol on the mesh": 0.079}, "spin_in_its_sphere_in_HSE06": {"s": 0.006, "p": 0.049}, "isotropic_a_MHz": {"HSE06": 33.3, "DD-PBE0": 29.8, "r²SCAN": 36.4, "PBEsol": 22.2, "PBEsol on the mesh": 20.7}, "core's_part_of_a_in_HSE06_MHz": -9.64, "axial_b_MHz": {"HSE06": 9.22, "DD-PBE0": 9.26, "r²SCAN": 9.25, "PBEsol": 8.45, "PBEsol on the mesh": 8.24}, "principal_values_in_HSE06_MHz": [51.7, 24.2, 24.0], "axis_of_b_in_HSE06": "0.58 0.81 0.07"}, {"nucleus": "²⁹Si", "count": 1, "place_Å": "-0.79 -3.18 0.96", "from_the_nearest_atom_with_the_most_spin_Å": 1.81, "neighbours": "4 C at 1.81 to 1.88 Å", "spin_on_each_atom": {"HSE06": 0.008, "DD-PBE0": 0.009, "r²SCAN": 0.005, "PBEsol": 0.011, "PBEsol on the mesh": 0.011}, "spin_in_its_sphere_in_HSE06": {"s": -0.003, "p": -0.003, "d": 0.012}, "isotropic_a_MHz": {"HSE06": 30.4, "DD-PBE0": 26.6, "r²SCAN": 26.0, "PBEsol": 17.7, "PBEsol on the mesh": 17.5}, "axial_b_MHz": {"HSE06": -1.88, "DD-PBE0": -1.87, "r²SCAN": -1.84, "PBEsol": -1.61, "PBEsol on the mesh": -1.58}, "principal_values_in_HSE06_MHz": [33.0, 31.6, 26.7], "axis_of_b_in_HSE06": "0.10 0.97 -0.24"}, {"nucleus": "²⁹Si", "count": 1, "place_Å": "-0.83 -1.28 -1.67", "from_the_nearest_atom_with_the_most_spin_Å": 1.92, "neighbours": "1 F at 1.88 Å and 4 C at 1.89 to 1.97 Å", "spin_on_each_atom": {"HSE06": 0.0, "DD-PBE0": 0.001, "r²SCAN": -0.002, "PBEsol": 0.005, "PBEsol on the mesh": 0.005}, "spin_in_its_sphere_in_HSE06": {"s": -0.003, "p": -0.009, "d": 0.006}, "isotropic_a_MHz": {"HSE06": 27.6, "DD-PBE0": 24.7, "r²SCAN": 26.3, "PBEsol": 17.6, "PBEsol on the mesh": 17.9}, "axial_b_MHz": {"HSE06": -0.69, "DD-PBE0": -0.6, "r²SCAN": -0.76, "PBEsol": -0.4, "PBEsol on the mesh": -0.43}, "principal_values_in_HSE06_MHz": [28.7, 27.9, 26.3], "axis_of_b_in_HSE06": "-0.16 0.96 0.22"}, {"nucleus": "²⁹Si", "count": 1, "place_Å": "-2.42 -0.38 0.92", "from_the_nearest_atom_with_the_most_spin_Å": 1.89, "neighbours": "4 C at 1.87 to 1.91 Å", "spin_on_each_atom": {"HSE06": 0.0, "DD-PBE0": 0.001, "r²SCAN": -0.002, "PBEsol": 0.005, "PBEsol on the mesh": 0.004}, "spin_in_its_sphere_in_HSE06": {"s": -0.003, "p": -0.009, "d": 0.008}, "isotropic_a_MHz": {"HSE06": 27.2, "DD-PBE0": 24.1, "r²SCAN": 25.9, "PBEsol": 17.5, "PBEsol on the mesh": 17.1}, "axial_b_MHz": {"HSE06": 0.72, "DD-PBE0": 0.62, "r²SCAN": 0.75, "PBEsol": 0.51, "PBEsol on the mesh": 0.47}, "principal_values_in_HSE06_MHz": [28.7, 27.0, 26.0], "axis_of_b_in_HSE06": "0.83 -0.32 -0.47"}, {"nucleus": "²⁹Si", "count": 1, "place_Å": "-2.32 -5.74 0.91", "from_the_nearest_atom_with_the_most_spin_Å": 4.38, "neighbours": "4 C at 1.87 to 1.89 Å", "spin_on_each_atom": {"HSE06": 0.017, "DD-PBE0": 0.018, "r²SCAN": 0.017, "PBEsol": 0.017, "PBEsol on the mesh": 0.016}, "spin_in_its_sphere_in_HSE06": {"s": 0.002, "p": 0.009, "d": 0.003}, "isotropic_a_MHz": {"HSE06": -17.2, "DD-PBE0": -16.5, "r²SCAN": -18.6, "PBEsol": -14.9, "PBEsol on the mesh": -14.9}, "axial_b_MHz": {"HSE06": -3.7, "DD-PBE0": -3.72, "r²SCAN": -3.67, "PBEsol": -3.38, "PBEsol on the mesh": -3.25}, "principal_values_in_HSE06_MHz": [-24.6, -13.7, -13.2], "axis_of_b_in_HSE06": "0.00 0.94 -0.35"}], "agreement_between_methods": {"about": "Each is against HSE06. The overlap is 1 − Σ|s − s′|/Σ(|s| + |s′|) over all atoms, and is 1 where their spins are the same. The counts and the mean are over the shells above that have a principal value of 5 MHz or more in HSE06, and the mean is of the changes' sizes, in the principal value whose axis lies nearest to that of HSE06's largest.", "DD-PBE0": {"overlap_of_the_atoms'_spins": 0.96, "shells_with_the_same_sign_of_a": "8 of 8", "same_strongest_shell": true, "mean_change_in_the_largest_principal_value_percent": 10}, "r²SCAN": {"overlap_of_the_atoms'_spins": 0.96, "shells_with_the_same_sign_of_a": "8 of 8", "same_strongest_shell": true, "mean_change_in_the_largest_principal_value_percent": 8}, "PBEsol": {"overlap_of_the_atoms'_spins": 0.83, "shells_with_the_same_sign_of_a": "8 of 8", "same_strongest_shell": true, "mean_change_in_the_largest_principal_value_percent": 32}}, "host_crystal": {"space_group": "P6_3mc", "primitive_cell_Å": ["3.0779 0.0000 0.0000", "-1.5390 2.6655 0.0000", "0.0000 0.0000 10.0772"], "supercell_matrix": [[0, 4, 0], [2, -1, -1], [-5, -2, 0]], "nearest_image_Å": 12.3}, "run_times": ["a rough start in PBEsol or PBEsol+U, an HSE06 relaxation, and the couplings in HSE06 and then in the three other methods, and in PBEsol on a mesh, in VASP (161 atoms): 3,345 s on 16 vCPUs (Intel Xeon)."]}